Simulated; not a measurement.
{"formula": "GdTcRhSi2", "space_group": "I-4m2", "property": "orbital make-up of the electronic states", "method": {"name": "r²SCAN, with Löwdin's projections of the states", "program": "our DFT code", "known_error": "In our tests on 61 crystals, our DFT code and VASP agreed within 0.05 eV on a centre and 1 point on a share nine times in ten, but another choice of orbitals often changes a share by 10 to 60% of itself, and typically moves a centre by 0.1 eV, or by 0.3 for an early metal's d and 0.7 for a metal's p."}, "notes": ["Our DFT code projects the states on free atoms' orbitals, made orthogonal by Löwdin's method, and our own script averages over energy, so counts and shares are approximate.", "A shell's centre is the mean energy of the middle 80% of its filled states, over all its element's atoms, and its marks are the means around their 10% and 90% points. Its count includes its share of the bonds, so a formally empty shell has one too.", "r²SCAN puts Gd's filled 4f states about 3 eV too high, and its empty ones too low.", "Energies are from the Fermi level, and states are counted down to −12 eV, or −17 for Gd 5d and Si 3p. A shell may have gaps between its marks, so its centre is a mean and needn't be a level. Weight in a distant band can pull a mark far out, and the centre too.", "Densities of states are of both spins, and are converged to about 5%, except beside narrow peaks and in dips. Those at the Fermi level are averaged over about 0.1 eV, so beside a steep edge they take in its tail.", "The rest of the states lies in shells that aren't named, such as most elements' outer s, or in no orbital, as between the atoms. Most metals' empty p shells aren't projected on, so their neighbours' counts and shares take in part of that weight.", "The d shell of Gd is wide enough to take in part of the neighbours' states, so its weight in the filled states and at the Fermi level can be too high.", "These states are calculated without spin–orbit coupling, which would split Gd 4f.", "The remaining notes are on the crystal's structure and ground state.", "r²SCAN can choose the wrong magnetic order in a metal."], "structure": {"cell": {"a": 4.193, "c": 9.651}, "sites": [["Gd", "2a", 0, 0, 0], ["Tc", "2c", 0, 0.5, 0.25], ["Rh", "2d", 0, 0.5, 0.75], ["Si", "4e", 0, 0, 0.3682]], "relaxed_in": "r²SCAN", "starting_structure": "a calculated one from the Open Quantum Materials Database"}, "values": {"filled_shells": {"Gd 5d": {"electrons_per_atom": 2.0, "centre_eV": -2.86, "lower_mark_eV": -7.6, "upper_mark_eV": -0.4}, "Gd 4f": {"electrons_per_atom": 7.1, "centre_eV": -5.26, "lower_mark_eV": -5.3, "upper_mark_eV": -5.1}, "Tc 4d": {"electrons_per_atom": 6.4, "centre_eV": -2.15, "lower_mark_eV": -5.0, "upper_mark_eV": -0.6}, "Rh 4d": {"electrons_per_atom": 8.4, "centre_eV": -3.11, "lower_mark_eV": -5.2, "upper_mark_eV": -1.3}, "Si 3p": {"electrons_per_atom": 2.8, "centre_eV": -3.55, "lower_mark_eV": -6.0, "upper_mark_eV": -1.2}}, "states_at_the_fermi_level_per_eV_per_atom": 0.52, "mean_states_per_eV_per_atom_in_ranges_from_the_fermi_level": {"−1.5 to 0 eV": 0.66, "−0.3 to 0 eV": 0.5, "0 to 0.3 eV": 0.47, "0 to 1.5 eV": 0.41}, "shares_at_the_fermi_level_percent": {"Tc 4d": 39, "Gd 5d": 24, "Si 3p": 15, "Rh 4d": 10, "Gd 4f": 1, "the rest": 11}, "states_at_the_fermi_level_per_eV_per_atom_of_its_element": {"Gd 5d": 0.62, "Gd 4f": 0.033, "Tc 4d": 1.02, "Rh 4d": 0.25, "Si 3p": 0.2}}, "ground_state": {"method": "r²SCAN", "program": "our DFT code", "energy_above_hull_meV_per_atom": 0, "magnetic_order": "ferromagnetic"}, "notes_on_the_results": {"notes": ["Within 1.5 eV of the Fermi level the density of states, per eV and atom and averaged over about 0.1 eV, is highest (1.04) at −0.90 eV. It stays above half of that from −1.18 to −0.53 eV. Within 1.5 eV of the Fermi level it is lowest (0.33) at +0.65 eV."]}, "run_times": {"this_property": ["Our DFT code, r²SCAN single point with density of states (5 atoms, 9×9×9 k-mesh, 17×17×17 k-mesh for the density of states, spin-polarised): 58 s on 16 vCPUs (Intel Xeon)."]}}